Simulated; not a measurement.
{"property": "migration barrier of a dopant or an impurity", "host": "ZnO", "host_structure": "wurtzite", "guest": "Ru", "defect": "interstitial Ru", "charge": 2, "unpaired_electrons": 0, "choice_of_charge": "A rough first look in r²SCAN tried the charges +4, +3, +2 and +1. This one was taken as the lowest of those over part of the gap. It needn't be the stable one at a given Fermi level.", "definition": "The highest point of the lowest path that was found on which the guest can travel without end in at least one direction, counted from the defect's lowest form (a form is a relaxed local minimum), at a fixed charge and spin. As for diffusion in equilibrium, the path needn't pass through that form, though a guest that starts there has to get out of it first. The guest may take a host atom's site while that atom stays beside it (within 3.3 Å for the lowest form, unless the path has a lower one, and about 4.7 Å on the way, or 0.3 Å more in the larger cell). It leaves out the energy to form the defect, and any trapping at others.", "method": "Plane-wave PAW DFT in our DFT code, on the host's r²SCAN lattice, with the supercell fixed and all atoms free. Forms were relaxed from many starts and joined by climbing-image elastic bands, in r²SCAN at 420 eV, in 96 sites with one mean-value k-point. The search then went on from its low forms and hops in 300 sites with one mean-value k-point. In all it took 339 relaxations and 317 bands in r²SCAN. r²SCAN's barrier is from single points on the deciding structures, at 520 eV with 2×2×2 k-points. HSE06's adds to each of those the change from r²SCAN to HSE06 in the 96-site cell, where both relaxed the forms and the bands. HSE06 had no search of its own. The barrier has no spin polarisation. Single points at 420 eV, with the searches' k-points, then tested the lowest form and the highest saddle against r²SCAN's triplet and, if that lay under 2.5 eV above, against a start with opposite spins. Warnings about magnetism can come from those. A charged cell has a uniform background, and no correction, which would nearly cancel in a barrier. There is no zero-point, thermal, spin–orbit or added dispersion term.", "known_errors": "Against measured barriers of interstitials, r²SCAN missed 13 in covalent semiconductors, mostly silicon, by 0.11 eV on average (at worst 0.75 too low); 5 of H, Li and He in TiO₂, SnO₂ and In₂O₃ by 0.42 eV on average (at worst 1.15 too low); and 10 loosely measured ones, most in nitrides, by 0.43 eV on average (at worst 1.15 too low). HSE06 did about as well. None was of a halogen or in HfO₂, ZrO₂ or Al₂O₃, and a measured barrier can include trapping or be along a harder direction. The search can miss a lower form or path. A second one, with other random starts and twice the effort, moved 3 of 97 barriers by over 0.1 eV. VASP, on the same structures, came within 0.02 eV of 18 r²SCAN barriers of closed-shell defects in hosts with a gap, on average, and 0.11 at worst.", "doubts": ["Some of these results are doubtful; see the notes after them."], "migration_barrier_eV": {"r2SCAN": 1.74, "HSE06": 1.98}, "r2SCAN_barrier_is_for_travel": "within the (0 0 1) plane", "directions": {"about": "These are r²SCAN's as relaxed, and those by extent count from form A. Directions and planes are in the conventional cell, and stand for their equivalents, which together may span more dimensions than one path does. All but the lowest had a lighter search, and so are upper bounds.", "r2SCAN_barriers_by_extent_of_travel_eV": {"within the (0 0 1) plane": 1.74, "in all three dimensions": 1.87}}, "path": {"about": "Structures and energies here are r²SCAN's as relaxed, before the final single points, and energies count from form A. A letter stands for all of a form's copies by symmetry, and a hop may be taken either way. Up to five of the lowest forms are listed, with those on the path. Other atoms than those named may lie well off their sites.", "forms": {"A": {"r2SCAN_energy_eV": 0.0, "is": "Ru between the sites. Nearest to the guest are 6 O at 2.17 to 2.21 Å and 3 Zn at 2.41 Å."}, "B": {"r2SCAN_energy_eV": 0.99, "is": "Ru 0.6 Å from a site of Zn, with a displaced Zn atom 2.4 Å from it. Nearest to the guest are 3 O at 1.88 to 1.90 Å."}, "C": {"r2SCAN_energy_eV": 1.08, "is": "Ru 0.9 Å from a site of Zn, with a displaced Zn atom 2.3 Å from it. Nearest to the guest are 3 O at 1.87 to 1.92 Å and 1 Zn at 2.28 Å."}, "D": {"r2SCAN_energy_eV": 1.14, "is": "Ru 0.8 Å from a site of Zn, with a displaced Zn atom 2.4 Å from it. Nearest to the guest are 3 O at 1.88 to 1.95 Å."}, "E": {"r2SCAN_energy_eV": 1.27, "is": "Ru 0.7 Å from a site of Zn, with a displaced Zn atom 2.4 Å from it. Nearest to the guest are 3 O at 1.87 to 1.92 Å."}, "F": {"r2SCAN_energy_eV": 1.37, "is": "Ru 0.7 Å from a site of Zn, with a displaced Zn atom 2.5 Å from it. Nearest to the guest are 4 O at 1.95 to 2.17 Å."}}, "hops": [{"hop": 1, "between": ["A", "F"], "largest_moves": "Ru by 2.1 Å and Zn by 1.8 Å", "r2SCAN_energies_along_it_eV": [0.0, 0.65, 1.32, 1.74, 1.65, 1.59, 1.37], "is_the_highest": true, "its_moments_or_occupations_change_on_the_way": true}], "a_sequence_of_hops_that_repeats": [1, 1], "at_the_highest_saddle": "Nearest to the guest are 1 O at 1.80 Å and 2 O at 2.17 to 2.19 Å."}, "other_spins_with_energies_over_this_lowest_form": [{"unpaired_electrons": 4, "lowest_form_eV": {"r2SCAN_in_the_smaller_cell": 0.68}, "top_of_its_path_eV": {"r2SCAN_in_the_smaller_cell": 1.13}}, {"unpaired_electrons": 2, "lowest_form_eV": {"r2SCAN": 0.62, "HSE06": 0.78}, "top_of_its_path_eV": {"r2SCAN": 1.01, "HSE06": 1.35}}], "r2SCAN_as_relaxed_by_sites_in_the_supercell_eV": {"96": 1.78, "300": 1.74, "96, for the larger cell's form and saddle": 1.78}, "structures": {"about": "The cells are the host's r²SCAN ones. The atoms are those within 4.5 Å of the guest, in Å from it, as r²SCAN relaxed them. The saddle needn't lie beside the lowest form.", "space_group": "P6_3mc (186)", "conventional_cell_ang": [[3.235, 0.0, 0.0], [-1.618, 2.802, 0.0], [0.0, 0.0, 5.211]], "supercell_ang": [[0.0, 0.0, -15.634], [8.088, -14.008, 0.0], [-8.088, -14.008, 0.0]], "lowest_form": ["Ru 0.00 0.00 0.00", "O 0.00 1.80 1.20", "O -1.56 -0.90 1.21", "O 1.56 -0.90 1.21", "O -1.55 0.90 -1.28", "O 1.55 0.90 -1.28", "O 0.00 -1.80 -1.29", "Zn 1.93 -1.11 -0.92", "Zn -1.93 -1.11 -0.92", "Zn 0.00 2.23 -0.92", "Zn 1.70 0.98 1.98", "Zn -1.70 0.98 1.98", "Zn 0.00 -1.97 1.98", "Zn 0.00 -3.75 -0.71", "Zn -3.24 1.88 -0.71", "Zn 3.24 1.88 -0.71", "Zn 0.00 -1.87 -3.34", "Zn 1.62 0.94 -3.34", "Zn -1.62 0.94 -3.34", "O 0.00 -3.75 1.25", "O -3.25 1.88 1.25", "O 3.25 1.88 1.25", "Zn -3.25 -1.87 1.87", "Zn 3.25 -1.88 1.87", "Zn 0.00 3.75 1.87", "O 3.44 -1.99 -1.45", "O -3.44 -1.99 -1.45", "O 0.00 3.98 -1.46", "O -1.64 -0.94 -3.89", "O 1.64 -0.94 -3.89", "O -1.62 0.94 3.91", "O 1.62 0.94 3.91", "O 0.00 -1.87 3.91", "O 0.00 1.89 -3.89"], "highest_saddle": ["Ru 0.00 0.00 0.00", "O -1.07 1.16 0.87", "O 0.94 -0.17 -1.95", "O 0.98 -1.89 0.50", "Zn 1.57 -0.44 1.83", "Zn -0.81 1.00 -2.14", "O 2.33 0.83 0.57", "Zn 0.94 -2.14 -1.55", "Zn -2.60 -0.03 1.37", "O -2.28 -1.81 0.60", "Zn 2.56 0.89 -1.44", "Zn -0.70 -2.82 1.24", "O -2.41 -0.04 -2.08", "Zn -2.31 -1.89 -1.40", "Zn -0.76 3.02 1.37", "O -0.75 -2.89 -2.04", "O 0.93 -0.06 3.53", "O -0.73 2.89 -2.11", "O 0.87 3.73 0.61", "Zn 2.45 2.75 1.25", "Zn -0.75 0.94 3.88", "Zn 0.89 3.73 -1.36", "O -2.38 -0.02 3.30", "Zn 2.61 -2.94 1.19", "Zn 0.94 -0.10 -4.07", "O 2.49 2.75 -1.99", "O -4.07 0.94 0.60", "Zn -3.99 0.92 -1.37", "O -0.72 -2.81 3.21", "Zn 4.18 -0.02 1.19", "O -0.73 2.82 3.31", "O 2.61 -2.92 -2.04"]}, "notes_on_the_results": {"doubts": ["At the highest saddle the closed shell isn't the lowest electronic state. With opposite spins free to part, and no net moment, a single point is lower in r²SCAN by 0.20 eV; in HSE06, on r²SCAN's structure in the smaller cell, by 0.14 eV; in HSE06, at its own highest saddle in the smaller cell, by 0.12 eV. In r²SCAN a state with two unpaired electrons is 0.23 eV lower than the closed shell. The barrier as calculated is the closed shell's, and so may be too high.", "If the spin changes on the way, to 4 unpaired electrons, the barrier in r²SCAN in the smaller cell could be as low as 1.13 eV. The crossing between the spins wasn't calculated.", "If the spin changes on the way, to 2 unpaired electrons, the barrier in r²SCAN could be as low as 1.01 eV. The crossing between the spins wasn't calculated.", "If the spin changes on the way, to 2 unpaired electrons, the barrier in HSE06 could be as low as 1.35 eV. The crossing between the spins wasn't calculated."]}, "warnings_in_any_run_including_those_set_aside": {"cutoff_below_recommended": "The cutoff of 420 eV is below the recommended 500 eV.", "changed_orbitals": "An atom's p, d or f electrons moved to other orbitals or atoms between two SCF runs.", "neb_electronic_states": "The barrier may be based on energies from two different electronic states.", "neb_end_point": "The last end point has a residual force of 0.275 eV/Å, so the barrier from this end point is underestimated.", "barrier_in_doubt": "The path is highest at an end point, so it has no barrier, to the accuracy of force_tolerance.", "changed_spin": "The magnetic moment of an atom or the cell changed by 0.4 Bohr magnetons between two SCF runs.", "band_order_not_read": "Two electronic states cross at the path's highest point.", "lost_moment": "An atom or the cell lost its initial magnetic moment.", "changed_order": "The magnetic order differs from the initial order or from that of an earlier SCF run."}, "run_times": ["a first look at one charge, with several r²SCAN relaxations side by side, in our DFT code (97 atoms): 452 s on 16 vCPUs (AMD EPYC).", "a stretch of the search, which is many r²SCAN relaxations and elastic bands, in our DFT code, 25 runs (97 to 301 atoms): 236 to 7,778 s each on 16 vCPUs (AMD EPYC).", "r²SCAN single point, in our DFT code, 12 runs (97 atoms): 10 to 41 s each on 16 vCPUs (AMD EPYC).", "r²SCAN single point, at the higher cutoff and on the finer mesh, in our DFT code, 10 runs (301 atoms): 438 to 1,128 s each on 16 vCPUs (AMD EPYC).", "relaxations in r²SCAN and then in HSE06, in our DFT code, 3 runs (97 atoms): 120 to 454 s each on 16 vCPUs (AMD EPYC).", "elastic bands in r²SCAN and then in HSE06, with their ends' relaxations, in our DFT code, 7 runs (97 atoms): 1,237 to 3,494 s each on 16 vCPUs (AMD EPYC).", "HSE06 single point, in our DFT code, 2 runs (97 atoms): 116 to 187 s each on 16 vCPUs (AMD EPYC).", "r²SCAN single points that test a closed shell against spin-polarised states, in our DFT code (301 atoms): 1,443 s on 16 vCPUs (AMD EPYC).", "r²SCAN and HSE06 single points that test a closed shell against spin-polarised states, in our DFT code, 2 runs (97 atoms): 745 to 751 s each on 16 vCPUs (AMD EPYC).", "a stretch of the search, which is many r²SCAN relaxations and elastic bands, in our DFT code, 6 runs (301 atoms): 2,834 to 7,963 s each on 32 vCPUs (AMD EPYC).", "r²SCAN single point, at the higher cutoff and on the finer mesh, in our DFT code, 6 runs (301 atoms): 529 to 976 s each on 32 vCPUs (AMD EPYC).", "elastic bands in r²SCAN and then in HSE06, with their ends' relaxations, in our DFT code (97 atoms): 1,723 s on 32 vCPUs (AMD EPYC)."]}